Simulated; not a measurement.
{"formula": "Mn2NiRh5", "space_group": "Pbam", "property": "Bader charges", "method": {"name": "r²SCAN, with Bader's analysis of the density", "program": "our DFT code", "known_error": "In our tests on over 100 crystals, our DFT code's and VASP's mean charges of an element differed by 0.01 e in the median, and by about 0.3 e at most, in perchlorates, where our DFT code's match a calculation with all the electrons."}, "notes": ["A Bader charge is not an oxidation state: in a salt it's usually smaller, and in an alloy it also counts how the atoms share the space.", "Our own script averages the atoms' charges, and gives any maximum of the density on a bond between two like atoms of a non-metal or metalloid to those atoms.", "Electrons between the atoms, as in an electride, count as an atom's unless the density has a maximum there.", "The remaining notes are on the crystal's structure and ground state.", "r²SCAN can give a metal moments that are too large, or that the real one lacks, and can choose the wrong order."], "values": {"mean_charges_e": {"Mn": 0.89, "Ni": 0.01, "Rh": -0.36}, "mean_basin_volumes_Å3": {"Mn": 9.8, "Ni": 11.3, "Rh": 15.1}}, "structure": {"cell": {"a": 5.294, "b": 10.572, "c": 3.807}, "sites": [["Mn", "4g", 0.2422, 0.3754, 0], ["Ni", "2b", 0, 0, 0.5], ["Rh", "2d", 0, 0.5, 0.5], ["Rh", "4g", 0.235, 0.1222, 0], ["Rh", "4h", 0.0161, 0.7514, 0.5]], "relaxed_in": "r²SCAN", "starting_structure": "a calculated one from the Alexandria database"}, "ground_state": {"method": "r²SCAN", "program": "our DFT code", "energy_above_hull_meV_per_atom": 23, "magnetic_order": "antiferromagnetic"}, "run_times": {"this_property": ["Our DFT code, r²SCAN single point with Bader charges (32 atoms, 210 k-points, spin-polarised): 1.7 min on 16 vCPUs (AMD EPYC)."]}}